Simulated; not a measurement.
{"formula": "Ti9Fe2Ru18B8", "space_group": "P4/mbm", "property": "electric field gradients and quadrupole couplings", "method": {"name": "r²SCAN", "program": "dft", "known_error": "In our tests on 74 crystals, none a known magnet or with a U, 83 quadrupole couplings lay typically 10% from the measured ones, but small ones can be far off, and in four salts with nearly degenerate d orbitals Fe's Mössbauer splittings were mostly 1.6 to 3 times too large."}, "notes": ["The gradients are for atoms at rest. Vzz is the tensor's principal value of largest size. A coupling is the size of eQVzz/h, for the isotope's tabulated quadrupole moment Q (Stone, IAEA, INDC(NDS)-0833, 2021). A site's number counts its element's sites in the structure's order.", "The remaining notes are on the crystal's structure and ground state.", "r²SCAN puts the magnetic metals Cr, Fe and Co too low in energy beside many of their compounds, so one that has been made can seem unstable, most of all where that element is among its competing phases.", "r²SCAN can give a metal moments that are too large, or that the real one lacks, and can choose the wrong order."], "caution": "Some of these results are doubtful; see the notes after them.", "structure": {"cell": {"a": 17.518, "c": 2.979}, "sites": [["Ti", "2a", 0, 0, 0], ["Ti", "4g", 0.1725, 0.6725, 0], ["Ti", "4g", 0.3026, 0.8026, 0], ["Ti", "8i", 0.0358, 0.8126, 0], ["Fe", "4g", 0.0512, 0.5512, 0], ["Ru", "4h", 0.4203, 0.9203, 0.5], ["Ru", "8j", 0.0521, 0.6708, 0.5], ["Ru", "8j", 0.0685, 0.0989, 0.5], ["Ru", "8j", 0.081, 0.2555, 0.5], ["Ru", "8j", 0.1685, 0.7899, 0.5], ["B", "8i", 0.0372, 0.3361, 0], ["B", "8i", 0.1205, 0.1703, 0]], "relaxed_in": "r²SCAN", "starting_structure": "a measured one from the Crystallography Open Database"}, "values": {"sites": {"Ti1": {"Vzz_1e21_V_per_m2": -0.94, "asymmetry": 0.02, "isotope": "49Ti", "quadrupole_coupling_size_MHz": 5.62, "highest_NQR_line_MHz": 1.21}, "Ti2": {"Vzz_1e21_V_per_m2": 1.12, "asymmetry": 0.76, "isotope": "49Ti", "quadrupole_coupling_size_MHz": 6.7, "highest_NQR_line_MHz": 1.35}, "Ti3": {"Vzz_1e21_V_per_m2": 2.53, "asymmetry": 0.86, "isotope": "49Ti", "quadrupole_coupling_size_MHz": 15.1, "highest_NQR_line_MHz": 2.98}, "Ti4": {"Vzz_1e21_V_per_m2": 1.24, "asymmetry": 0.45, "isotope": "49Ti", "quadrupole_coupling_size_MHz": 7.42, "highest_NQR_line_MHz": 1.56}, "Fe": {"Vzz_1e21_V_per_m2": 1.68, "asymmetry": 0.72}, "Ru1": {"Vzz_1e21_V_per_m2": 6.17, "asymmetry": 0.13, "isotope": "101Ru", "quadrupole_coupling_size_MHz": 68.6, "highest_NQR_line_MHz": 20.5}, "Ru2": {"Vzz_1e21_V_per_m2": -3.46, "asymmetry": 0.49, "isotope": "101Ru", "quadrupole_coupling_size_MHz": 38.4, "highest_NQR_line_MHz": 11.1}, "Ru3": {"Vzz_1e21_V_per_m2": 0.87, "asymmetry": 0.08, "isotope": "101Ru", "quadrupole_coupling_size_MHz": 9.64, "highest_NQR_line_MHz": 2.89}, "Ru4": {"Vzz_1e21_V_per_m2": -7.72, "asymmetry": 0.42, "isotope": "101Ru", "quadrupole_coupling_size_MHz": 85.9, "highest_NQR_line_MHz": 25.0}, "Ru5": {"Vzz_1e21_V_per_m2": -1.19, "asymmetry": 0.91, "isotope": "101Ru", "quadrupole_coupling_size_MHz": 13.2, "highest_NQR_line_MHz": 3.55}, "B1": {"Vzz_1e21_V_per_m2": -0.18, "asymmetry": 0.34, "Vzz_axis": "along c", "isotope": "11B", "quadrupole_coupling_size_MHz": 0.172, "highest_NQR_line_MHz": 0.088}, "B2": {"Vzz_1e21_V_per_m2": 0.14, "asymmetry": 0.56, "Vzz_axis": "at right angles to c", "isotope": "11B", "quadrupole_coupling_size_MHz": 0.139, "highest_NQR_line_MHz": 0.073}}}, "ground_state": {"method": "r²SCAN", "program": "dft", "energy_above_hull_meV_per_atom": 2, "magnetic_order": "antiferromagnetic"}, "notes_on_the_results": {"notes": ["By Löwdin's projections, B1's p orbital along the axis of Vzz holds 0.85 electrons, and the two across it 0.89 each on average; B2's p orbital along the axis of Vzz holds 0.90 electrons, and the two across it 0.88 each on average. These counts move charge from anions to cations, so they compare only between sites with like neighbours, and to about 0.03 electron. In our tests an imbalance of under 0.2 electron followed the gradient poorly.", "At Ti1, Ti2, Ti3, Ti4, Fe, Ru1, Ru2, Ru3, Ru4 and Ru5, a coarser mesh of k-points may change the gradient by up to a quarter, or by 0.04 × 10²¹ V/m² where it is small.", "The gradients are those of the magnetic state, whose order, uneven filling of the orbitals or slight distortion can give a site a gradient or an asymmetry that the structure's symmetry forbids. Where it makes a site's atoms differ, the largest is given. Vzz runs from +0.83 to +0.87 at Ru3. An NQR line leaves out the hyperfine field of that order, which would split it.", "Where the asymmetry is near 1, Vzz's sign and axis say little.", "The remaining notes are on the crystal's structure and ground state.", "Against the structure on which the magnetic orders were first compared, the lowest one's relaxation shifts atoms by up to 0.08 Å."]}, "run_times": {"this_property": ["r²SCAN single point with electric field gradients, 2 runs (148 atoms, spin-polarised): 24 min (32 k-points) and 35 min (81 k-points) on 32 vCPUs.", "r²SCAN single point (148 atoms, 48 k-points, spin-polarised): 37 min on 32 vCPUs (AMD EPYC).", "Together these used 51 vCPU-hours."]}}